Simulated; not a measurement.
{"formula": "Al2O3", "crystal": "Al2O3", "space_group": "R-3c", "property": "how much a point defect lowers the lattice thermal conductivity", "of": {"defect": "Ni between the atoms", "charge": 0, "unpaired_electrons": 0, "masses_amu": {"Ni": 58.7}, "1e20_per_cm3_as_percent_of_the_atoms": 0.085}, "series": ["Defects between the atoms in Al2O3, at a charge of 0, as scatterers of heat", "Ni between the atoms in Al2O3, at each charge, as a scatterer of heat", "Ni between the atoms in different crystals, at a charge of 0, as a scatterer of heat"], "method": {"programs": "VASP 6.6.1 for the forces, phono3py 4.13 for three-phonon scattering and the Boltzmann equation, FourPhonon 1.3 for four-phonon scattering, and our own scripts for the sum over the three lowest branches, isotope scattering (by Tamura's formula), relaxations, force constants and T-matrix", "steps": ["The defect's spin and starting structure were taken from a separate search of ours in VASP, among several structures. By that search's energies in r²SCAN, set against HSE06's band edges, this is its stable charge for Fermi levels from 5.81 to 7.45 eV above the valence-band top, in a gap of 8.11 eV.", "It was relaxed in r²SCAN in supercells of 80 and 160 sites, and from r²SCAN's structure in HSE06 and in PBEsol in 80, each at that method's own lattice constants. Its distances and stretching constants are given for the large supercell in r²SCAN, and for the small one in the other two.", "In each of those, force constants were calculated for the guest and its first neighbours, and for any far-moved or spin-bearing atoms and their neighbours, by moves of ±0.02 Å, with symmetry used for equivalent atoms. In r²SCAN's small supercell that was done for the nearest 15 atoms, out to about the second neighbours, and every method takes the outer ones' part from there. HSE06 and PBEsol take the change from the small supercell to the large one from r²SCAN. Further out, to about 8 Å, the change in the force constants comes from the defect's strain and the pure crystal's third-order constants.", "Each phonon's rate of scattering is the T-matrix's, which holds to all orders for one defect in an endless crystal (after Mingo and others, 2010). It's averaged over the defect's orientations, multiplied by the concentration, and added to the phonon's other rates. A rate that is given for a frequency is a weighted mean over the phonons within about 12% of it, each scaled to it as the fourth power (or within about 20% and as the square, for the pure crystal's). So near a sharp resonance it can be far from the rate at that very frequency. Mass and bonds interfere, so their separate parts don't add up to the whole. A resonance here is a frequency at which one scattering channel's phase shift rises through an odd multiple of π/2, where that channel scatters as strongly as it can. It may be sharp or very broad, and is counted only if the shift goes on by at least 0.1π before it falls back. The shifts are found with the crystal's spectrum smoothed over about 0.2% of its highest frequency, so a resonance that needs a sharper feature of that spectrum, such as a flat band's edge, isn't counted. In 200 tests on coarser grids of frequencies and wavevectors, 96% gave the same result within 3%. In the others the lowest resonance moved by up to 60%, or was found on only one grid.", "The pure crystal was relaxed in each method, at 0 K and with no thermal expansion. HSE06's was relaxed in r²SCAN with the hybrid's change in the forces and stress added, as found in a supercell of 80 atoms.", "Its harmonic force constants come from moving each atom by ±0.02 Å, in r²SCAN in a supercell of 160 atoms. HSE06's and PBEsol's are those, plus the method's own difference from r²SCAN in 80 atoms. Each supercell has one k-point, away from Γ, and a cutoff of 420 eV. The dipoles' long-range part has VASP's Born charges in PBEsol, and the electronic permittivity in r²SCAN from our DFT code. It's multiplied by 1.01 in HSE06 and 0.92 in PBEsol, as fitted to their distant force constants.", "Its third- and fourth-order constants were fitted to the forces in small, randomly shaken supercells, in r²SCAN and in PBEsol. HSE06 has no fit of its own. It takes r²SCAN's, with the third order multiplied by 0.99, the ratio of the two methods' cubic forces in one shaken supercell.", "The conductivity is the lattice's alone, with three-phonon, four-phonon and natural isotope scattering, and is a mean over directions unless one is named. Relaxation times were summed over a mesh of 2,535 wavevectors, except in the three lowest branches, which our own script summed over 6,000 distinct ones that crowd towards Γ. There the three- and four-phonon rates are interpolated, with the three-phonon ones near Γ calculated on meshes two and four times as fine. For longer waves than were calculated, both are taken to fall as the square of the frequency. What the full solution of the Boltzmann equation adds to the relaxation times' result was taken from a mesh of 441 wavevectors, and the tunnelling between branches was added."], "known_error": "This method missed our pass mark against measurements at 300 K. For 11 impurities that give few free carriers, r²SCAN's added thermal resistivity is typically off by a factor of 1.6, either way, where the mark was 1.5. The worst three are off by 2.5 to 3, and the conductivity itself typically by 22%. Of 21 pairs of their samples that differ clearly, 15 are in the right order. A twelfth impurity gave no result. No oxide or interstitial is in that check. The change in the force constants is cut off beyond the nearest atoms, in every method alike. Against r²SCAN's own forces for a frozen sound wave, on ten dopants, that put the bonds' part of the scattering off by about 10% in the middle of the acoustic band, and by a typical factor of 1.5 (2.7 at worst) at the lowest frequencies tested, either way. Against published calculations of 12 defects, r²SCAN's added resistivity is within 40% for nine. For three shallow dopants it's about two to four times smaller than theirs, which we haven't explained."}, "results": {"r²SCAN": {"mean_conductivity_at_300_K_W_per_m_K": {"pure": 38.8, "1e17 per cm³": 38.8, "1e18 per cm³": 38.5, "1e19 per cm³": 36.1, "1e20 per cm³": 25.6, "1e21 per cm³": 10.8}, "defects_per_cm3_that_lower_it_by": {"a tenth": 1.6e+19, "half": 2.4e+20}, "with_1e20_defects_per_cm3": {"fall_at_300_K_percent": 34, "added_thermal_resistivity_at_300_K_m_K_per_kW": 13, "conductivity_at_300_K_with_part_of_the_scattering_W_per_m_K": {"the change of the bonds alone, as if the guest had no mass": 26.8}, "other_conductivities_W_per_m_K": {"across c, at 300 K": {"pure": 38.9, "with_defects": 26.0}, "along c, at 300 K": {"pure": 38.7, "with_defects": 24.9}, "at 200 K": {"pure": 76.0, "with_defects": 38.6}, "at 400 K": {"pure": 26.5, "with_defects": 19.7}, "at 600 K": {"pure": 16.7, "with_defects": 13.9}, "with boundaries that limit free paths to 20 nm, at 300 K": {"pure": 13.3, "with_defects": 10.6}, "with boundaries that limit free paths to 100 nm, at 300 K": {"pure": 22.5, "with_defects": 15.6}, "with boundaries that limit free paths to 1000 nm, at 300 K": {"pure": 32.2, "with_defects": 20.6}}, "below_which_half_of_the_heat_is_carried_by_relaxation_times_at_300_K": {"frequency_THz": {"pure": 5.1}, "free_path_nm": {"pure": 53}}, "mean_scattering_rates_of_phonons_at_300_K_per_ns": {"2 THz": {"by_the_defects": 57, "by_their_bonds_alone": 3.6, "in_the_pure_crystal": 33}, "3 THz": {"by_the_defects": 20, "by_their_bonds_alone": 38, "in_the_pure_crystal": 75}, "4 THz": {"by_the_defects": 190, "by_their_bonds_alone": 210, "in_the_pure_crystal": 130}, "6 THz": {"by_the_defects": 160, "by_their_bonds_alone": 160, "in_the_pure_crystal": 260}, "8 THz": {"by_the_defects": 150, "by_their_bonds_alone": 160, "in_the_pure_crystal": 360}, "12 THz": {"by_the_defects": 170, "by_their_bonds_alone": 170, "in_the_pure_crystal": 350}}}, "the_guest's_neighbours": [{"to": "2 O", "distance_Å": 1.83, "stretching_constant_eV_per_Å2": 16.3}, {"to": "1 Al", "distance_Å": 2.15, "stretching_constant_eV_per_Å2": 11.2}, {"to": "1 Al", "distance_Å": 2.22, "stretching_constant_eV_per_Å2": 6.8}, {"to": "2 O", "stretching_constant_eV_per_Å2": 2.4}, {"to": "1 Al", "distance_Å": 2.27, "stretching_constant_eV_per_Å2": 5.2}], "principal_stiffnesses_against_moving_that_atom_alone_eV_per_Å2": {"Ni": [7.1, 15.5, 30.7]}}, "HSE06": {"mean_conductivity_at_300_K_W_per_m_K": {"pure": 36.7, "1e17 per cm³": 36.6, "1e18 per cm³": 36.4, "1e19 per cm³": 34.3, "1e20 per cm³": 24.7, "1e21 per cm³": 10.6}, "defects_per_cm3_that_lower_it_by": {"a tenth": 1.7e+19, "half": 2.6e+20}, "with_1e20_defects_per_cm3": {"fall_at_300_K_percent": 33, "added_thermal_resistivity_at_300_K_m_K_per_kW": 13, "conductivity_at_300_K_with_part_of_the_scattering_W_per_m_K": {"the change of the bonds alone, as if the guest had no mass": 25.9}, "other_conductivities_W_per_m_K": {"across c, at 300 K": {"pure": 36.7, "with_defects": 25.1}, "along c, at 300 K": {"pure": 36.6, "with_defects": 24.1}, "at 200 K": {"pure": 71.3, "with_defects": 37.3}, "at 400 K": {"pure": 25.2, "with_defects": 19.0}, "at 600 K": {"pure": 15.9, "with_defects": 13.4}, "with boundaries that limit free paths to 20 nm, at 300 K": {"pure": 12.9, "with_defects": 10.4}, "with boundaries that limit free paths to 100 nm, at 300 K": {"pure": 21.5, "with_defects": 15.3}, "with boundaries that limit free paths to 1000 nm, at 300 K": {"pure": 30.5, "with_defects": 20.0}}, "below_which_half_of_the_heat_is_carried_by_relaxation_times_at_300_K": {"frequency_THz": {"pure": 5.1}, "free_path_nm": {"pure": 51}}, "mean_scattering_rates_of_phonons_at_300_K_per_ns": {"2 THz": {"by_the_defects": 110, "by_their_bonds_alone": 3.6, "in_the_pure_crystal": 35}, "3 THz": {"by_the_defects": 25, "by_their_bonds_alone": 36, "in_the_pure_crystal": 80}, "4 THz": {"by_the_defects": 130, "by_their_bonds_alone": 200, "in_the_pure_crystal": 140}, "6 THz": {"by_the_defects": 140, "by_their_bonds_alone": 160, "in_the_pure_crystal": 280}, "8 THz": {"by_the_defects": 140, "by_their_bonds_alone": 150, "in_the_pure_crystal": 380}, "12 THz": {"by_the_defects": 170, "by_their_bonds_alone": 170, "in_the_pure_crystal": 380}}}, "the_guest's_neighbours": [{"to": "2 O", "distance_Å": 1.83, "stretching_constant_eV_per_Å2": 15.5}, {"to": "1 Al", "distance_Å": 2.15, "stretching_constant_eV_per_Å2": 10.8}, {"to": "1 O"}, {"to": "1 Al", "distance_Å": 2.21, "stretching_constant_eV_per_Å2": 6.6}, {"to": "1 O", "stretching_constant_eV_per_Å2": 2.3}, {"to": "1 Al", "distance_Å": 2.26, "stretching_constant_eV_per_Å2": 5.1}], "principal_stiffnesses_against_moving_that_atom_alone_eV_per_Å2": {"Ni": [6.7, 14.4, 28.6]}}, "PBEsol": {"mean_conductivity_at_300_K_W_per_m_K": {"pure": 35.9, "1e17 per cm³": 35.9, "1e18 per cm³": 35.6, "1e19 per cm³": 33.7, "1e20 per cm³": 24.4, "1e21 per cm³": 10.5}, "defects_per_cm3_that_lower_it_by": {"a tenth": 1.8e+19, "half": 2.7e+20}, "with_1e20_defects_per_cm3": {"fall_at_300_K_percent": 32, "added_thermal_resistivity_at_300_K_m_K_per_kW": 13, "conductivity_at_300_K_with_part_of_the_scattering_W_per_m_K": {"the change of the bonds alone, as if the guest had no mass": 25.5}, "other_conductivities_W_per_m_K": {"across c, at 300 K": {"pure": 36.1, "with_defects": 24.8}, "along c, at 300 K": {"pure": 35.5, "with_defects": 23.7}, "at 200 K": {"pure": 69.5, "with_defects": 37.0}, "at 400 K": {"pure": 24.7, "with_defects": 18.8}, "at 600 K": {"pure": 15.6, "with_defects": 13.1}, "with boundaries that limit free paths to 20 nm, at 300 K": {"pure": 12.7, "with_defects": 10.2}, "with boundaries that limit free paths to 100 nm, at 300 K": {"pure": 21.2, "with_defects": 15.1}, "with boundaries that limit free paths to 1000 nm, at 300 K": {"pure": 29.9, "with_defects": 19.8}}, "below_which_half_of_the_heat_is_carried_by_relaxation_times_at_300_K": {"frequency_THz": {"pure": 5.0}, "free_path_nm": {"pure": 49}}, "mean_scattering_rates_of_phonons_at_300_K_per_ns": {"2 THz": {"by_the_defects": 190, "by_their_bonds_alone": 4.0, "in_the_pure_crystal": 36}, "3 THz": {"by_the_defects": 17, "by_their_bonds_alone": 51, "in_the_pure_crystal": 81}, "4 THz": {"by_the_defects": 180, "by_their_bonds_alone": 190, "in_the_pure_crystal": 140}, "6 THz": {"by_the_defects": 140, "by_their_bonds_alone": 140, "in_the_pure_crystal": 280}, "8 THz": {"by_the_defects": 140, "by_their_bonds_alone": 150, "in_the_pure_crystal": 360}, "12 THz": {"by_the_defects": 170, "by_their_bonds_alone": 170, "in_the_pure_crystal": 380}}}, "lowest_resonance": {"frequency_THz": 2.1}, "the_guest's_neighbours": [{"to": "1 O", "distance_Å": 1.83, "stretching_constant_eV_per_Å2": 15.9}, {"to": "1 O", "distance_Å": 1.84, "stretching_constant_eV_per_Å2": 15.0}, {"to": "1 Al", "distance_Å": 2.16, "stretching_constant_eV_per_Å2": 10.6}, {"to": "1 Al", "distance_Å": 2.22, "stretching_constant_eV_per_Å2": 7.0}, {"to": "1 O"}, {"to": "1 O", "distance_Å": 2.24, "stretching_constant_eV_per_Å2": 2.0}, {"to": "1 Al", "distance_Å": 2.27, "stretching_constant_eV_per_Å2": 5.6}], "principal_stiffnesses_against_moving_that_atom_alone_eV_per_Å2": {"Ni": [6.7, 14.7, 29.7]}}}, "structure": {"host": {"cell_in_Å": {"r²SCAN": {"a": 4.754, "c": 12.98}, "HSE06": {"a": 4.751, "c": 12.973}, "PBEsol": {"a": 4.773, "c": 13.008}}, "sites_in_r²SCAN": [["Al", "12c", 0.0, 0.0, 0.1482], ["O", "18e", 0.3063, 0.0, 0.25]], "starting_structure": "a measured one from the Crystallography Open Database"}, "the_guest's_place_in_r²SCAN_as_fractions_of_the_cell": [0.191, 0.096, 0.005], "nearby_atoms_in_r²SCAN_in_Å_from_the_guest_with_x_along_a_and_y_in_the_plane_of_a_and_b": [["Ni", 0.0, 0.0, 0.0], ["O", 1.09, -0.52, -1.37], ["O", 0.05, 1.2, 1.39], ["Al", 1.83, 1.06, -0.41], ["O", 0.05, -1.96, 1.06], ["Al", -0.75, -0.41, 2.05], ["O", -1.49, 1.13, -1.22], ["Al", -0.72, -0.41, -2.12], ["Al", 1.73, -1.76, 0.18], ["Al", -0.69, 2.4, 0.2], ["O", -2.36, -0.29, 1.06], ["O", -1.61, -1.78, -1.17], ["O", 2.46, -0.27, 1.02], ["O", 0.79, 2.4, -1.16], ["Al", 1.67, 0.98, 2.35]]}, "notes": {"on all the methods": ["These values are for this defect alone, spread at random, with no clusters or precipitates. The higher concentrations may be far more than the crystal can dissolve.", "Spin–orbit coupling is left out.", "In r²SCAN, the added resistivity at 1e20 per cm³ changes by 0.29% without the finest mesh of wavevectors, by relaxation times, and by 0.53% if the second neighbours' own force constants come from the strain alone.", "One of the pure crystal's shear moduli can be found from its long waves in two ways, which elasticity requires to agree. As speeds of sound, they differ by 7% in r²SCAN, probably from errors in the supercell's most distant force constants. ", "The pure crystal's own force constants and scattering rates were calculated once beforehand, in 304 core-hours, which the runs below leave out."]}, "run_times": ["r²SCAN relaxation in VASP, 3 runs (81 to 161 atoms): 71 to 2,113 s each on 16 vCPUs (AMD EPYC).", "r²SCAN force constants in VASP, 7 runs (81 to 161 atoms): 1,654 to 2,857 s each on 16 vCPUs (AMD EPYC, Intel Xeon).", "the change in the force constants, and the supercell's stability, 4 runs: 2 s each on 4 vCPUs (AMD EPYC).", "the T-matrix, and the Boltzmann equation in phono3py, 3 runs: 209 to 218 s each on 16 vCPUs (AMD EPYC).", "the scattering's phase shifts, for any resonances, 3 runs: 54 to 92 s each on 16 vCPUs (AMD EPYC).", "HSE06 relaxation in VASP (81 atoms): 779 s on 16 vCPUs (Intel Xeon).", "HSE06 force constants in VASP, 4 runs (81 atoms): 1,159 to 4,780 s each on 16 vCPUs (AMD EPYC, Intel Xeon).", "PBEsol relaxation in VASP (81 atoms): 176 s on 16 vCPUs (AMD EPYC).", "PBEsol force constants in VASP (81 atoms): 2,566 s on 16 vCPUs (Intel Xeon)."]}